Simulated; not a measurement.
{"formula": "Hf3Fe2Ni", "space_group": "P4/mmm", "property": "relaxed structure and formation energy", "method": {"name": "r²SCAN", "program": "our DFT code", "known_error": "On magnetic metals in our tests, it missed measured formation enthalpies by 0.08 eV per atom and volumes by 2% on average. Its competing phases and elements may have used any of our builds. Put on one zero, their energies agreed within 0.13 meV per atom in nine of ten, but about one magnetic run in fifty ended in another state."}, "notes": ["A learned potential took the relaxation's first steps, and DFT finished it. No distortion of lower symmetry was looked for, except any that an order of spins or orbitals brings, so the crystal may be unstable against one.", "The values with spin–orbit coupling rest on a further run, with no atom moved and the spins started along c. All the others leave it out. In our tests on six compounds, our DFT code and VASP differed by 0.01 eV per atom on average in the coupling's effect on the formation energy.", "The hull is built from a list of measured and predicted phases of these elements, in the same method. Most of those were relaxed by a learned potential and then loosely by DFT, which in a few left the potential's cell as it was.", "In our tests the cohesive energies of 22 transition metals missed by 0.4 eV per atom on average, and a compound carries its elements' errors in proportion.", "The states at the Fermi level are averaged over about 0.1 eV.", "A label such as Hf1 counts that element's sites, in the structure's order.", "Our list of phases has no other structure of this formula, so none was compared.", "r²SCAN puts the magnetic metals Cr, Fe and Co too low in energy beside many of their compounds, so one that has been made can seem unstable, most of all where that element is among its competing phases. In our tests, the formation energies of CoSb, Co₂P, Zr₂Co, HfCo₂, FeGe, FeSi and Cr₃Si lay about 0.1 to 0.2 eV per atom above measured ones, but those of Pt's alloys with Cr or Fe (CrPt₃, FePt, FePt₃ and Fe₃Pt) lay about as far below.", "r²SCAN can give a metal moments that are too large, or that the real one lacks, and can choose the wrong order."], "values": {"formation_energy_eV_per_atom": -0.23, "energy_above_hull_meV_per_atom": 64, "cohesive_energy_eV_per_atom": 5.74, "band_gap_eV": 0.0, "states_at_fermi_level_per_eV_per_atom": 0.51, "unenhanced_sommerfeld_coefficient_mJ_per_K2_per_mol_of_atoms": 1.2, "density_g_per_cm3": 12.43, "volume_Å3_per_atom": 15.72, "magnetic_order": "ferromagnetic", "kind_of_order_is_decided_in_this_method": true, "net_moment_μB_per_formula_unit": 1.43, "formation_energy_with_spin_orbit_eV_per_atom": -0.242, "band_gap_with_spin_orbit_eV": 0.0, "states_at_fermi_level_with_spin_orbit_per_eV_per_atom": 0.51, "dimensions_of_bonding": 3, "is_polar": false, "nearest_neighbours_Å": {"Hf–Fe": 2.69, "Hf–Ni": 2.75}, "neighbours": {"Hf1": "8 Fe at 2.76 Å and 6 Hf (2 at 3.11 and 4 at 3.16 Å)", "Hf2": "4 Fe at 2.69 Å, 4 Ni at 2.75 Å and 6 Hf (1 at 3.11, 4 at 3.16 and 1 at 3.21 Å)", "Fe": "8 Hf (4 at 2.69 and 4 at 2.76 Å), 1 Ni at 3.10 Å and 5 Fe (4 at 3.16 and 1 at 3.22 Å)", "Ni": "8 Hf at 2.75 Å, 2 Fe at 3.10 Å and 4 Ni at 3.16 Å"}, "lowest_mixture_of_other_formulas": [{"formula": "HfFe2", "space_group": "Fd-3m", "share_of_atoms": 0.5, "formation_energy_eV_per_atom": -0.256, "structure_is_from": "the Materials Project"}, {"formula": "HfNi", "space_group": "Cmcm", "share_of_atoms": 0.333, "formation_energy_eV_per_atom": -0.5, "structure_is_from": "the Materials Project"}, {"formula": "Hf", "share_of_atoms": 0.167}], "energy_above_that_mixture_meV_per_atom": 64}, "structure": {"cell": {"a": 3.164, "c": 9.422}, "sites": [["Hf", "1a", 0, 0, 0], ["Hf", "2g", 0, 0, 0.3297], ["Fe", "2h", 0.5, 0.5, 0.1707], ["Ni", "1d", 0.5, 0.5, 0.5]], "relaxed_in": "r²SCAN", "before_relaxation": {"source": "a calculated one from the Alexandria database", "space_group": "P4/mmm", "cell": {"a": 3.116, "c": 9.656}, "sites": [["Hf", "1a", 0, 0, 0], ["Hf", "2g", 0, 0, 0.3288], ["Fe", "2h", 0.5, 0.5, 0.1652], ["Ni", "1d", 0.5, 0.5, 0.5]]}}, "notes_on_the_results": {"notes": ["The formation energy is relative to hcp Hf, ferromagnetic bcc Fe and ferromagnetic fcc Ni."]}, "run_times": {"relaxation_and_ground_state": ["The learned potential PET-OMat, first guess at the structure, which DFT may not use (6 atoms): 13 s on 4 vCPUs (AMD EPYC).", "Our DFT code, r²SCAN single point, 4 runs (spin-polarised): from 33 s (6 atoms, 100 k-points) to 2.9 min (12 atoms, 192 k-points, light settings) on 4 vCPUs (Intel Xeon), summing to 5.8 min.", "Our DFT code, r²SCAN relaxation, 10 runs (spin-polarised): from 16 s (6 atoms, 392 k-points, 5 steps) to 2.7 min (12 atoms, 512 k-points, 4 steps) on 16 vCPUs, summing to 9.8 min.", "Our DFT code, r²SCAN single point, 20 runs: from 14 s (6 atoms, 324 k-points, light settings) to 1.8 min (12 atoms, 200 k-points, spin-polarised, light settings) on 4 vCPUs (Intel Xeon), summing to 19 min.", "Our DFT code, r²SCAN single point, 5 runs (spin-polarised): from 25 s (12 atoms, 512 k-points) to 84 s (24 atoms, 256 k-points) on 16 vCPUs, summing to 4.3 min.", "Our DFT code, r²SCAN single point with band energies (6 atoms, 1,024 k-points, bands at 234 k-points, spin-polarised): 13 s on 16 vCPUs (AMD EPYC).", "Our DFT code, r²SCAN single point with density of states (6 atoms, 243 k-points, 1,944-point k-mesh for the density of states, spin-polarised): 37 s on 4 vCPUs (Intel Xeon).", "Our DFT code, r²SCAN+SOC single point with density of states (6 atoms, 243 k-points, 1,944-point k-mesh for the density of states): 23 s on 16 vCPUs (AMD EPYC).", "Together these used 5.6 vCPU-hours."]}}